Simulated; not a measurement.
{"formula": "Ba2Gd(CO3)2F3", "space_group": "Pbcn", "property": "relaxed structure and formation energy", "method": {"name": "r²SCAN", "program": "dft", "known_error": "On oxides and halides in our tests, it missed measured formation enthalpies by 0.07 eV per atom and volumes by 1% on average. Its competing phases and elements may have used any of our builds. Put on one zero, their energies agreed within 0.13 meV per atom in nine of ten, but about one magnetic run in fifty ended in another state."}, "notes": ["A learned potential took the relaxation's first steps, and DFT finished it. No distortion of lower symmetry was looked for, except any that an order of spins or orbitals brings, so the crystal may be unstable against one.", "The hull is built from a list of measured and predicted phases of these elements, in the same method. Most of those were relaxed by a learned potential and then loosely by DFT, which in a few left the potential's cell as it was.", "A label such as O1 counts that element's sites, in the structure's order.", "Our list of phases has no other structure of this formula, so none was compared.", "The gap in r²SCAN is typically 20 to 30% too narrow, by our tests.", "r²SCAN can choose the wrong magnetic order, or give one to a crystal that really has none."], "caution": "Some of these results are doubtful; see the notes after them.", "values": {"formation_energy_eV_per_atom": -3.029, "energy_above_hull_meV_per_atom": 0, "cohesive_energy_eV_per_atom": 6.1, "band_gap_eV": 4.81, "gap_is_direct": false, "least_direct_gap_eV": 4.9, "density_g_per_cm3": 5.13, "volume_Å3_per_atom": 14.07, "magnetic_order": "ferromagnetic", "kind_of_order_is_decided_in_this_method": false, "net_moment_μB_per_formula_unit": 7.0, "dimensions_of_bonding": 3, "is_polar": false, "nearest_neighbours_Å": {"C–O": 1.27, "Gd–F": 2.32, "Ba–F": 2.58}, "neighbours": {"Ba": "4 F at 2.58 to 2.82 Å and 5 O at 2.78 to 2.87 Å", "Gd": "3 F (1 at 2.32 and 2 at 2.33 Å) and 6 O (2 at 2.44, 2 at 2.45 and 2 at 2.54 Å)", "C": "3 O (1 at 1.27, 1 at 1.29 and 1 at 1.30 Å)", "O1 and O2": "1 C at 1.29 to 1.30 Å, 1 Gd at 2.45 to 2.54 Å and 2 Ba at 2.78 to 2.87 Å", "O3": "1 C at 1.27 Å, 1 Gd at 2.44 Å and 1 Ba at 2.78 Å", "F1": "1 Gd at 2.32 Å and 2 Ba at 2.58 Å", "F2": "1 Gd at 2.33 Å and 3 Ba (1 at 2.72, 1 at 2.77 and 1 at 2.82 Å)"}, "shortest_distances_of_other_pairs_Å": {"Ba–Gd": 3.98}, "lowest_mixture_of_other_formulas": [{"formula": "BaCO3", "space_group": "Pnma", "share_of_atoms": 0.714, "formation_energy_eV_per_atom": -2.45, "structure_is_from": "the Materials Project"}, {"formula": "GdF3", "space_group": "Pnma", "share_of_atoms": 0.286, "formation_energy_eV_per_atom": -4.412, "structure_is_by_analogy": true}], "energy_above_that_mixture_meV_per_atom": -18}, "measured": ["Measured at an unlisted temperature: a = 9.513 Å, b = 6.978 Å and c = 11.864 Å (European Journal of Solid State Inorganic Chemistry 28, 727, 1991; COD 1000331). The relaxed volume is the same. In the measured cell, the relaxed fractional coordinates put every atom within 0.02 Å of its measured place.", "Measured: volume 14.06 Å³/atom (diffraction)."], "structure": {"cell": {"a": 9.521, "b": 6.97, "c": 11.871}, "sites": [["Ba", "8d", 0.1201, 0.2393, 0.0712], ["Gd", "4c", 0, 0.7734, 0.25], ["C", "8d", 0.1944, 0.4791, 0.3219], ["O", "8d", 0.0888, 0.4803, 0.8861], ["O", "8d", 0.1897, 0.4585, 0.7191], ["O", "8d", 0.2025, 0.1181, 0.8583], ["F", "4c", 0, 0.1059, 0.25], ["F", "8d", 0.0956, 0.1493, 0.5756]], "relaxed_in": "r²SCAN", "before_relaxation": {"source": "a measured one from the Crystallography Open Database", "space_group": "Pbcn", "cell": {"a": 9.513, "b": 6.978, "c": 11.864}, "sites": [["Ba", "8d", 0.12, 0.2394, 0.0715], ["Gd", "4c", 0, 0.7738, 0.25], ["C", "8d", 0.1946, 0.4779, 0.3225], ["O", "8d", 0.0895, 0.4795, 0.8875], ["O", "8d", 0.1888, 0.4605, 0.7198], ["O", "8d", 0.2016, 0.1197, 0.8591], ["F", "4c", 0, 0.1067, 0.25], ["F", "8d", 0.0958, 0.1491, 0.5762]]}}, "notes_on_the_results": {"notes": ["Another state ties with parallel spins, which are shown by convention.", "The lowest orders that were compared lie within 1 meV per magnetic atom of each other, so in this method the crystal would order only below about 10 K, if at all, unless other pairs of spins couple more strongly.", "Through its 5 O and 4 F, Ba shares a face with 1 Gd, edges with 4 Ba and 3 Gd, and corners with 3 Ba and 5 C. Through its 6 O and 3 F, Gd shares faces with 2 Ba, edges with 6 Ba and 2 C, and corners with 2 C. Through its 3 O, C shares an edge with 1 Gd, and corners with 5 Ba and 1 Gd.", "The formation energy is relative to bcc Ba, ferromagnetic hcp Gd, graphite, O₂ molecules and F₂ molecules.", "The relaxed crystal is itself among the listed phases, one from the Materials Project, and the Materials Project or the COD lists a sample in its space group.", "The magnetic order is undecided, since the lowest states are too close to rank with confidence.", "The band gap runs from the top of the valence bands at a point near k = (0.42, 0, 0) in the majority spin to the bottom of the conduction bands at the zone-boundary point k = (0, 0.5, 0) in the other. The least direct gap within one spin lies at a point near k = (0.42, 0, 0). Here k is in the reciprocal axes of the conventional cell."]}, "run_times": {"relaxation_and_ground_state": ["The learned potential PET-OMat, first guess at the structure, which DFT may not use (56 atoms): 11 s on 4 vCPUs (Intel Xeon).", "r²SCAN single point, 18 runs (spin-polarised): from 12 s (56 atoms, 16 k-points, light settings) to 65 s (56 atoms, 48 k-points) on 16 vCPUs (AMD EPYC), summing to 9.5 min.", "r²SCAN relaxation (56 atoms, 12 k-points, spin-polarised, 6 steps): 39 s on 16 vCPUs (AMD EPYC).", "r²SCAN single point with band energies, 3 runs (56 atoms, 48 k-points, spin-polarised): from 49 s (bands at 8 k-points) to 1.7 min (bands at 46 k-points) on 16 vCPUs (AMD EPYC), summing to 3.9 min.", "Together these used 3.8 vCPU-hours."]}}